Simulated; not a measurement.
{"formula": "Ca2Mg3Pt2", "space_group": "C2/m", "property": "Bader charges", "method": {"name": "r²SCAN, with Bader's analysis of the density", "program": "our DFT code", "known_error": "In our tests on over 100 crystals, our DFT code's and VASP's mean charges of an element differed by 0.01 e in the median, and by about 0.3 e at most, in perchlorates, where our DFT code's match a calculation with all the electrons."}, "notes": ["Sites are numbered by element in the order of the structure's list, and are given only where an element's atoms differ by 0.05 e or more.", "A Bader charge is not an oxidation state: in a salt it's usually smaller, and in an alloy it also counts how the atoms share the space.", "Our own script averages the atoms' charges, and gives any maximum of the density on a bond between two like atoms of a non-metal or metalloid to those atoms.", "Electrons between the atoms, as in an electride, count as an atom's unless the density has a maximum there.", "The values leave out spin–orbit coupling."], "values": {"mean_charges_e": {"Ca": 1.34, "Mg": 1.19, "Pt": -3.12}, "charges_of_unlike_sites_e": {"Mg1": 1.37, "Mg2": 1.1}, "mean_basin_volumes_Å3": {"Ca": 15.1, "Mg": 11.4, "Pt": 45.6}}, "structure": {"cell": {"a": 10.523, "b": 4.239, "c": 7.614, "beta": 113.48}, "sites": [["Ca", "4i", 0.3539, 0, 0.2059], ["Mg", "2a", 0, 0, 0], ["Mg", "4i", 0.141, 0, 0.4374], ["Pt", "4i", 0.3552, 0, 0.7904]], "relaxed_in": "r²SCAN", "starting_structure": "a calculated one from the Alexandria database"}, "ground_state": {"method": "r²SCAN", "program": "our DFT code", "energy_above_hull_meV_per_atom": 26, "magnetic_order": "none"}, "run_times": {"this_property": ["Our DFT code, r²SCAN single point with Bader charges (7 atoms, 576 k-points): 11 s on 16 vCPUs (AMD EPYC)."]}}